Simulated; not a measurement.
{"formula": "AgAlS2", "space_group": "Pna2_1", "property": "band gap", "method": {"name": "HSE06, without phonons or spin–orbit coupling, but for the values that name the coupling", "program": "dft", "known_error": "In our tests on 80 compounds of Cu or Ag, HSE06 missed the measured gap by 0.35 eV on average, and was usually too narrow."}, "structure": {"cell": {"a": 6.596, "b": 8.007, "c": 6.456}, "sites": [["Ag", "4a", 0.0853, 0.1262, 0], ["Al", "4a", 0.0702, 0.6255, 0.008], ["S", "4a", 0.0564, 0.6054, 0.6584], ["S", "4a", 0.1012, 0.1437, 0.6075]], "relaxed_in": "r²SCAN", "starting_structure": "a guess, made by putting other elements into another crystal's structure, and relaxing or resizing it with learned potentials"}, "values": {"band_gap_eV": 3.32, "gap_type": "direct", "valence_top_at": "Γ", "conduction_bottom_at": "Γ", "least_direct_gap_eV": 3.32, "band_gap_with_spin_orbit_eV": 3.3}, "measured": ["Measured on AgAlS2 (chalcopyrite, I-42d): band gap 3.13 eV.", "Measured on AgAlS2 (I-42d): band gap 3.13 eV (single crystal, room-temperature gap)."], "ground_state": {"method": "r²SCAN", "program": "dft", "energy_above_hull_meV_per_atom": 0, "band_gap_eV": 2.67, "magnetic_order": "none"}, "notes_on_the_results": {"notes": ["The gap with spin–orbit coupling is HSE06's, less the 0.02 eV that the coupling takes from the gap in r²SCAN on this structure."]}, "run_times": {"this_property": ["HSE06 single point with band energies (16 atoms, 36 k-points, bands at 8 k-points): 53 s on 16 vCPUs (AMD EPYC).", "r²SCAN+SOC single point with band energies (16 atoms, 36 k-points, with a search for the band edges over many further k-points): 3.0 min on 16 vCPUs (Intel Xeon).", "Together these used 62 vCPU-minutes.", "Of these, the runs added for a study of the band edges with spin–orbit coupling (methods run: r²SCAN+SOC) used 47 vCPU-minutes.", "A calculation may also rest on runs that weren't added for it."]}}